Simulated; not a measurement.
{"series": "F on the dangling bonds in a stack of Al₂O₃ on 4H-SiC(0001)", "what_changes": "the site", "about": "These values are gathered from the members' own records, and the series may have further members that aren't given here. A pair of members is compared in the methods that have both. The methods disagree on it if two put it in opposite orders, each by more than any stated margin, and it's otherwise too close to tell if one is within that margin. Signs are counted likewise. A percentage is null where the mean size is within the margin. Agreement between methods doesn't show that they're right.", "quantities": [{"quantity": "the binding energy against the free atoms or radicals, in eV, with the Fermi level at mid-gap in 4H-SiC", "methods_and_checks": ["Plane-wave PAW DFT, with waves that fade out about a cutoff of 510 eV and end at 561, the one k-point (¼, ¼, ¼) and 0.01 eV of Gaussian smearing. The meta-GGA r²SCAN and the screened hybrid HSE06 each relaxed all the atoms, at a fixed lattice. The learned potential PET-MAD proposed the forms. Each defect is in its lowest held charge, and a group such as OH is whole unless a note says otherwise. A layer's band edges are calculated apart, in the same functional on a k-mesh, and lined up by the potential at its inner atoms. They are the bulk material's, and lack a thin layer's confinement, though a monolayer's are those of the lone sheet. A crystal's have r²SCAN's shift from spin–orbit coupling, which nothing else has, and a glass's lie in the tails of its bands. Against 10 measured activation energies of H₂'s reaction with dangling bonds and of the H's loss, with zero-point terms, HSE06 was 0.35 eV off on average (16% of their size). That missed our marks, but beat predicting no change between like cases. The others' mean misses were: HISS 0.36 eV (17%), r²SCAN 0.39 eV (18%). At the Si and Ge of a channel, its barriers counted from H₂ in the gas were on average 0.33 eV too low (21%), and its energies to free an H atom 0.48 eV too high (18%). Some of the measured barriers count from H₂ dissolved in the oxide, which could move that first error by 0.1 eV (6%) either way. Those are all in Si, SiGe, SiC or SiO₂, and no other material's, passivant's or step's energy was checked. r²SCAN's anharmonic X–H stretches were on average 2.6% from 12 measured ones, some of them on free surfaces. That failed our check, as it did no better between like cases than predicting no change. Against 10 measured levels of dangling bonds at Si and SiC under SiO₂, HSE06 was 0.58 eV off on average (28% of the gap). That failed our check, as it did no better between like cases than predicting no change. On Si its +1/0 levels were on average 0.31 eV too low (28%), and its 0/−1 levels 0.13 eV too high (12%). On SiC those of a C adatom over a second-layer C, which may not be the measured centre, were 2.01 eV too high (62%). On the hollow site, which was tried afterwards, its +1/0 level was 0.43 eV too low (13%), and its 0/−1 level 0.92 eV too high (28%). Against 46 measured levels of main-group defects in bulk crystals, placed in the middle of such stacks' channels, HSE06 gave a value for 43, and was 0.13 eV off on average (7% of the gap). That missed our marks, but beat predicting no change between like cases. Against 24 measured levels of transition metals placed likewise, HSE06 was 0.18 eV off on average (13% of the gap). That passed our check. Against 9 measured levels in insulators, which are less surely assigned, HSE06 gave a value for 7, and was 0.54 eV off on average (8% of the insulator's calculated gap), mostly too low. That missed our marks, but beat predicting no change between like cases. Against 36 measured valence offsets at insulators, HSE06 was 0.73 eV off on average (36% of their size), mostly too low. That missed our marks, but beat predicting no change between like cases. HSE06's isotropic hyperfine couplings were a median of 22% from 9 measured ones. That missed our marks, but beat predicting no change between like cases. For Al₂O₃ on 4H-SiC(0001), the HSE06 barrier for holes from 4H-SiC into amorphous Al₂O₃, at its (0001) face, is 0.25 eV (14%) under one laboratory's measurement. For Al₂O₃ on 4H-SiC(0001), the HSE06 barrier for electrons from 4H-SiC into amorphous Al₂O₃, at its (0001) face, is 0.89 eV (57%) under one laboratory's measurement. On Al₂O₃ on 4H-SiC(0001): The disorder of so small a cell leaves a built-in field of about 0.9 V/nm in the film, in HSE06, which shifts its levels with depth."], "members": [{"member": "a dangling bond on C, backed by three Si, at H172, 1.1 Å into the 4H-SiC from interface 2, the C face, (000-1), of 4H-SiC under Al₂O₃", "note": "At mid-gap HSE06 has the charge −1 when bare, and 0 with the passivant. The stack was built round an H atom at this site, so a larger passivant may have less room than one that was there as the insulator grew. In HSE06 the passivant isn't only a cap, as it also bonds to other atoms: in charge 0, Al261. Such a charge's energies aren't those of one bond. With the passivant: In charge 0 the atoms ended in different forms in HSE06 and r²SCAN, so part of their difference is one of structure.", "HSE06": 3.03, "HISS": 3.28, "r²SCAN": 2.99}, {"member": "a dangling bond on Si, backed by three C, at H151, 0.9 Å into the 4H-SiC from interface 1, the Si face, (0001), of 4H-SiC under Al₂O₃", "note": "At mid-gap HSE06 has the charge +1 when bare, and 0 with the passivant. The stack was built round an H atom at this site, so a larger passivant may have less room than one that was there as the insulator grew.", "HSE06": 6.06, "HISS": 6.19, "r²SCAN": 6.35}, {"member": "a dangling bond on Si, backed by three C, at H158, 0.9 Å into the 4H-SiC from interface 1, the Si face, (0001), of 4H-SiC under Al₂O₃", "note": "At mid-gap HSE06 has the charge +1 when bare, and 0 with the passivant. The stack was built round an H atom at this site, so a larger passivant may have less room than one that was there as the insulator grew.", "HSE06": 6.46, "HISS": 6.56, "r²SCAN": 6.74}], "agreement": {"margin": 0.05, "all methods": {"on_each_member's_sign": {"agree": 3, "disagree": 0}, "on_each_pair's_order": {"agree": 3, "disagree": 0}}, "HISS against HSE06": {"on_each_member's_sign": {"agree": 3, "disagree": 0}, "on_each_pair's_order": {"agree": 3, "disagree": 0}, "mean_difference": 0.16, "mean_absolute_difference_as_percent_of_the_mean_size": 3.1, "mean_absolute_difference_in_changes_between_members_as_percent_of_their_mean_size": 4.4}, "r²SCAN against HSE06": {"on_each_member's_sign": {"agree": 3, "disagree": 0}, "on_each_pair's_order": {"agree": 3, "disagree": 0}, "mean_difference": 0.177, "mean_absolute_difference_as_percent_of_the_mean_size": 3.9, "mean_absolute_difference_in_changes_between_members_as_percent_of_their_mean_size": 9.6}}}, {"quantity": "the energy that passivation takes up, in eV, with atoms exchanged with their elements and the Fermi level at mid-gap in 4H-SiC", "methods_and_checks": ["Plane-wave PAW DFT, with waves that fade out about a cutoff of 510 eV and end at 561, the one k-point (¼, ¼, ¼) and 0.01 eV of Gaussian smearing. The meta-GGA r²SCAN and the screened hybrid HSE06 each relaxed all the atoms, at a fixed lattice. The learned potential PET-MAD proposed the forms. Each defect is in its lowest held charge, and a group such as OH is whole unless a note says otherwise. A layer's band edges are calculated apart, in the same functional on a k-mesh, and lined up by the potential at its inner atoms. They are the bulk material's, and lack a thin layer's confinement, though a monolayer's are those of the lone sheet. A crystal's have r²SCAN's shift from spin–orbit coupling, which nothing else has, and a glass's lie in the tails of its bands. Against 10 measured activation energies of H₂'s reaction with dangling bonds and of the H's loss, with zero-point terms, HSE06 was 0.35 eV off on average (16% of their size). That missed our marks, but beat predicting no change between like cases. The others' mean misses were: HISS 0.36 eV (17%), r²SCAN 0.39 eV (18%). At the Si and Ge of a channel, its barriers counted from H₂ in the gas were on average 0.33 eV too low (21%), and its energies to free an H atom 0.48 eV too high (18%). Some of the measured barriers count from H₂ dissolved in the oxide, which could move that first error by 0.1 eV (6%) either way. Those are all in Si, SiGe, SiC or SiO₂, and no other material's, passivant's or step's energy was checked. r²SCAN's anharmonic X–H stretches were on average 2.6% from 12 measured ones, some of them on free surfaces. That failed our check, as it did no better between like cases than predicting no change. Against 10 measured levels of dangling bonds at Si and SiC under SiO₂, HSE06 was 0.58 eV off on average (28% of the gap). That failed our check, as it did no better between like cases than predicting no change. On Si its +1/0 levels were on average 0.31 eV too low (28%), and its 0/−1 levels 0.13 eV too high (12%). On SiC those of a C adatom over a second-layer C, which may not be the measured centre, were 2.01 eV too high (62%). On the hollow site, which was tried afterwards, its +1/0 level was 0.43 eV too low (13%), and its 0/−1 level 0.92 eV too high (28%). Against 46 measured levels of main-group defects in bulk crystals, placed in the middle of such stacks' channels, HSE06 gave a value for 43, and was 0.13 eV off on average (7% of the gap). That missed our marks, but beat predicting no change between like cases. Against 24 measured levels of transition metals placed likewise, HSE06 was 0.18 eV off on average (13% of the gap). That passed our check. Against 9 measured levels in insulators, which are less surely assigned, HSE06 gave a value for 7, and was 0.54 eV off on average (8% of the insulator's calculated gap), mostly too low. That missed our marks, but beat predicting no change between like cases. Against 36 measured valence offsets at insulators, HSE06 was 0.73 eV off on average (36% of their size), mostly too low. That missed our marks, but beat predicting no change between like cases. HSE06's isotropic hyperfine couplings were a median of 22% from 9 measured ones. That missed our marks, but beat predicting no change between like cases. For Al₂O₃ on 4H-SiC(0001), the HSE06 barrier for holes from 4H-SiC into amorphous Al₂O₃, at its (0001) face, is 0.25 eV (14%) under one laboratory's measurement. For Al₂O₃ on 4H-SiC(0001), the HSE06 barrier for electrons from 4H-SiC into amorphous Al₂O₃, at its (0001) face, is 0.89 eV (57%) under one laboratory's measurement. On Al₂O₃ on 4H-SiC(0001): The disorder of so small a cell leaves a built-in field of about 0.9 V/nm in the film, in HSE06, which shifts its levels with depth."], "members": [{"member": "a dangling bond on C, backed by three Si, at H172, 1.1 Å into the 4H-SiC from interface 2, the C face, (000-1), of 4H-SiC under Al₂O₃", "note": "At mid-gap HSE06 has the charge −1 when bare, and 0 with the passivant. The stack was built round an H atom at this site, so a larger passivant may have less room than one that was there as the insulator grew. In HSE06 the passivant isn't only a cap, as it also bonds to other atoms: in charge 0, Al261. Such a charge's energies aren't those of one bond. With the passivant: In charge 0 the atoms ended in different forms in HSE06 and r²SCAN, so part of their difference is one of structure.", "HSE06": -2.26, "HISS": -2.63, "r²SCAN": -2.13}, {"member": "a dangling bond on Si, backed by three C, at H151, 0.9 Å into the 4H-SiC from interface 1, the Si face, (0001), of 4H-SiC under Al₂O₃", "note": "At mid-gap HSE06 has the charge +1 when bare, and 0 with the passivant. The stack was built round an H atom at this site, so a larger passivant may have less room than one that was there as the insulator grew.", "HSE06": -5.28, "HISS": -5.54, "r²SCAN": -5.49}, {"member": "a dangling bond on Si, backed by three C, at H158, 0.9 Å into the 4H-SiC from interface 1, the Si face, (0001), of 4H-SiC under Al₂O₃", "note": "At mid-gap HSE06 has the charge +1 when bare, and 0 with the passivant. The stack was built round an H atom at this site, so a larger passivant may have less room than one that was there as the insulator grew.", "HSE06": -5.68, "HISS": -5.91, "r²SCAN": -5.88}], "agreement": {"margin": 0.05, "all methods": {"on_each_member's_sign": {"agree": 3, "disagree": 0}, "on_each_pair's_order": {"agree": 3, "disagree": 0}}, "HISS against HSE06": {"on_each_member's_sign": {"agree": 3, "disagree": 0}, "on_each_pair's_order": {"agree": 3, "disagree": 0}, "mean_difference": -0.287, "mean_absolute_difference_as_percent_of_the_mean_size": 6.5, "mean_absolute_difference_in_changes_between_members_as_percent_of_their_mean_size": 4.1}, "r²SCAN against HSE06": {"on_each_member's_sign": {"agree": 3, "disagree": 0}, "on_each_pair's_order": {"agree": 3, "disagree": 0}, "mean_difference": -0.0933, "mean_absolute_difference_as_percent_of_the_mean_size": 4.1, "mean_absolute_difference_in_changes_between_members_as_percent_of_their_mean_size": 9.9}}}]}